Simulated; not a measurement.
{"formula": "V2RhGa", "space_group": "I4/mmm", "property": "magnetic moments under pressure", "method": {"name": "r²SCAN, from cells of slightly less and more volume with the shape and atoms relaxed, at 0 K", "program": "dft", "known_error": "In our tests of r²SCAN on three strongly magnetic metals, the net moment's fall with pressure was within 12% of the measured one in two of them, but three times too small in YFe₂, and in 29 crystals whose d ln m/d ln V was 1 or more, another meta-GGA found no magnetic order in half, and typically differed by a factor of two in the rest."}, "notes": ["The remaining notes are on the crystal's structure and ground state.", "r²SCAN can give a metal moments that are too large, or that the real one lacks, and can choose the wrong order."], "structure": {"cell": {"a": 4.14, "c": 12.553}, "sites": [["V", "4c", 0, 0.5, 0], ["V", "4e", 0, 0, 0.1194], ["Rh", "4d", 0, 0.5, 0.25], ["Ga", "4e", 0, 0, 0.3702]], "relaxed_in": "r²SCAN", "starting_structure": "a calculated one from the Alexandria database"}, "values": {"log_moment_slope_with_log_volume": 4.07, "hydrostatic_bulk_modulus_GPa": 201}, "ground_state": {"method": "r²SCAN", "program": "dft", "energy_above_hull_meV_per_atom": 8, "magnetic_order": "antiferromagnetic"}, "notes_on_the_results": {"notes": ["With 2% less and more volume (steps of 0.02 in ln V), and the shape and atoms relaxed, in the same magnetic order, the pressure changes by +4.21 and −3.84 GPa, which is a bulk modulus of 201 GPa. Each 1% of volume changes a by 0.33% and c by 0.34%.", "The integral of the spin density's size, which is 0.20 μB per atom, changes by −7.86% when squeezed and by +8.40% when stretched, so d ln m/d ln V is 4.07."]}, "run_times": {"this_property": ["r²SCAN relaxation in a fixed cell, 5 runs (8 atoms, 800 k-points, spin-polarised): from 15 s (3 steps) to 24 s (4 steps) on 16 vCPUs (AMD EPYC), summing to 96 s."]}}